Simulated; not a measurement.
{"formula": "CuHf2S4", "space_group": "Fd-3m", "property": "optical response and colour of a metal", "method": {"name": "r²SCAN", "program": "dft", "known_error": "In our tests on 21 metals, its reflectance near 633 nm missed the measured one by 4 percentage points in the median, but by 19 to 28 in copper, TiN and AuAl₂, and in an earlier test by 38 in VN."}, "notes": ["The spectrum is that of independent particles, without local fields or spin–orbit coupling. The free electrons' damping isn't calculated, but taken as 0.1 eV. The transitions between bands are smeared by 0.1 eV, and their lifetimes, which would smooth peaks and dips, are left out.", "A reflectance is a flat surface's at normal incidence, and the colour is that of its mirror reflection in daylight. They and ε are means over polarisations. The film is free-standing and has that mean ε, and the sunlight is AM1.5G. The sphere is far smaller than the wavelength, and a value for a range is a mean over photon energy.", "The lowest plasmon is taken as the first energy at which ε₁ rises through zero with an ε₂ under 2, or under 5 if that zero is sharp. The strongest peak of energy loss can lie far higher."], "structure": {"origin_choice": 2, "cell": {"a": 10.321}, "sites": [["Cu", "8a", 0.125, 0.125, 0.125], ["Hf", "16d", 0.5, 0.5, 0.5], ["S", "32e", 0.2522, 0.2522, 0.2522]], "relaxed_in": "r²SCAN", "starting_structure": "a calculated one from the Alexandria database"}, "values": {"unscreened_plasma_energy_of_free_electrons_eV": 3.37, "lowest_plasmon_eV": 1.13, "interband_onset_eV": null, "width_of_clear_window_above_plasmon_eV": 0.0, "reflectance_percent": {"450 nm": 34, "550 nm": 35, "633 nm": 33, "650 nm": 30}, "permittivity_at_633_nm": {"ε1": 12, "ε2": 3.8}, "interband_ε2": {"0.5 eV": 6.3, "0.75 eV": 1.9, "1 eV": 1.7, "1.25 eV": 2.1, "1.5 eV": 0.44, "2 eV": 5.1, "3 eV": 5.6, "5 eV": 6.0}, "colour_CIELAB": {"L*": 66, "a*": -4, "b*": 3, "C*": 5}, "sunlight_absorbed_by_an_opaque_piece_percent": 66, "daylight_through_a_10_nm_film_percent": 41, "absorption_of_a_small_sphere_in_water_um2_per_um3": {"400 to 700 nm": 14, "700 to 1350 nm": 11}, "mean_interband_ε2_from_800_to_2500_nm": 2.0}, "ground_state": {"method": "r²SCAN", "program": "dft", "energy_above_hull_meV_per_atom": 34, "magnetic_order": "none"}, "notes_on_the_results": {"notes": ["With the transitions between bands, the lowest plasmon lies at 1.13 eV, where the mean ε₁ rises through zero and ε₂, with the free electrons' part, is 2.3. With such a loss a zero counts only if its width is under a fifth of its energy, and this one's width is 0.21 eV, which depends on the assumed damping.", "Up to 8 eV, the mean ε₂ of the transitions between bands has local peaks of 11 at 2.5 eV and 9.3 at 7.2 eV. It is already over 1 at 0.3 eV, the lowest energy that is looked at, so no onset is given. But it falls under 1 higher up. Counting only energies below 5 eV, it stays there longest from 1.42 eV, and that stretch ends at 1.76 eV. It is over 1 at the plasmon, so no clear window, in which it would stay under 1, opens there.", "Between 0.5 and 5 eV, a small sphere of it in water absorbs with its most prominent peak at 1.00 eV, where its cross-section for each volume is 37 μm² per μm³ and ε is −3.1 + 2.8i. The sphere's plasmon needs ε₁ near −3.5 and a small ε₂."]}, "run_times": {"this_property": ["r²SCAN single point with independent-particle optics (14 atoms, 6×6×6 k-mesh, 197 bands, k·p interpolation between the k-points): 1.8 min on 4 vCPUs (Intel Xeon)."]}}